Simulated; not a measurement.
{"formula": "Zr3SiO8", "space_group": "I-42m", "property": "core-level binding energy in X-ray photoemission", "of": {"line": "Zr 3d5/2"}, "method": {"name": "HSE06 without the valence electrons' spin–orbit coupling, with a core electron taken out of one atom in a supercell of 96 atoms, and the valence electrons relaxed (ΔSCF)", "program": "dft", "known_error": "In our tests without moments, this calculation in HSE06 put 15 measured lines of elements past Ti too low by 0.4 to 2.8 eV, so only differences between one element's crystals should be set against measurements."}, "notes": ["The hole leaves the supercell charged. The DFT code adds 0.44 eV for its periodic images, with the electrons' permittivity of 4.4 to 4.7 that it gives in r²SCAN.", "Counted from the valence band's top, an energy tells as much of that top as of the atom's charge, and a spectrum that is counted from the Fermi level would lie higher.", "The sites of Zr are numbered as the structure lists them, and a value without a site is the mean over its atoms.", "The energies are the calculation's own, with no measured line to set their scale. In the supercell, the DFT code's search for a lower state of the electrons was off. Satellites, vibrations and surfaces are left out.", "The remaining notes are on the crystal's structure and ground state.", "The gap in r²SCAN is typically 20 to 30% too narrow, by our tests."], "values": {"binding_energy_from_the_valence_band_top_eV": 178.22, "binding_energy_from_the_valence_band_top_by_site_eV": {"Zr1": 178.56, "Zr2": 178.05}, "counted_from": "the valence band's top"}, "structure": {"cell": {"a": 4.966, "c": 10.455}, "sites": [["Zr", "2a", 0, 0, 0], ["Zr", "4d", 0, 0.5, 0.25], ["Si", "2b", 0, 0, 0.5], ["O", "8i", 0.1893, 0.1893, 0.1613], ["O", "8i", 0.201, 0.201, 0.4161]], "relaxed_in": "r²SCAN", "starting_structure": "a calculated one from the Open Quantum Materials Database"}, "ground_state": {"method": "r²SCAN", "program": "dft", "energy_above_hull_meV_per_atom": 47, "magnetic_order": "none"}, "notes_on_the_results": {"notes": ["The same calculation in plain r²SCAN gives a mean of 180.10 eV. Part of that difference is the core's own, and alike in all of the element's crystals."]}, "run_times": {"this_property": ["HSE06 single point (12 atoms, 72 k-points): 16 s on 16 vCPUs (AMD EPYC).", "r²SCAN DFPT permittivity and Born charges with their ground state (12 atoms, 75 k-points, further k-points of its own for the field's response): 14 s on 4 vCPUs (AMD EPYC).", "pydefect, image-charge correction: 1 s on 4 vCPUs (AMD EPYC).", "HSE06 ΔSCF core-level binding energy from a ground state and a spin-polarised core-hole run, 2 runs (96 atoms, 9 k-points): 18 min each on 32 vCPUs (AMD EPYC).", "r²SCAN single point (12 atoms, 72 k-points): 7 s on 4 vCPUs (AMD EPYC).", "r²SCAN ΔSCF core-level binding energy from a ground state and a spin-polarised core-hole run, 2 runs (96 atoms, 9 k-points): 82 to 96 s each on 16 vCPUs (AMD EPYC).", "Together these used 20 vCPU-hours."]}}